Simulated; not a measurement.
{"series": "Bi in place of As at the dislocations of BAs", "what_changes": "the dislocation", "about": "These values are gathered from the members' own records, and the series may have further members that aren't given here. A pair of members is compared in the methods that have both. The methods disagree on it if two put it in opposite orders, each by more than any stated margin, and it's otherwise too close to tell if one is within that margin. Signs are counted likewise. A percentage is null where the mean size is within the margin. Agreement between methods doesn't show that they're right.", "quantities": [{"quantity": "the binding energy at the best place found, with the Fermi level at mid-gap unless a note says otherwise, in eV (positive for attraction)", "methods_and_checks": ["Plane-wave PAW DFT, on periodic arrays of dislocations 1 to 4 nm apart. r²SCAN relaxed the structures, and the other methods are single points. This kind of calculation missed its small check against measurements. In Si, r²SCAN binds neutral O 44% and neutral B 90% more strongly than measured, and neutral Au 53% more weakly, though measurements average over sites. A weaker check of sites, mostly against images of nitride alloys, passed with 9 of 10: in eight cases in GaN, AlN and diamond (four from one experiment) r²SCAN puts the solute on the observed side of the core, as its size alone would, and in GaN it picks the dislocation that gathers more Al, but not the one that gathers more Mg. Binding energies in other hosts, and the charge levels, are unchecked."], "members": [{"member": "90° Shockley partial (As core; double period)", "note": "Its Fermi level is 15% of the way up the gap. Its record lists doubts.", "r²SCAN": 0.74, "HSE06": 0.72, "dielectric-dependent r²SCAN hybrid": 0.74}, {"member": "90° Shockley partial (B core; double period)", "note": "In r²SCAN the clean cell would itself take up charge at that Fermi level, so the neutral line isn't the true reference there.", "r²SCAN": 0.91, "HSE06": 0.9, "dielectric-dependent r²SCAN hybrid": 0.92}, {"member": "30° Shockley partial (As core)", "note": "In r²SCAN the clean cell would itself take up charge at that Fermi level, so the neutral line isn't the true reference there.", "r²SCAN": 0.52, "HSE06": 0.52, "dielectric-dependent r²SCAN hybrid": 0.53}, {"member": "30° Shockley partial (B core)", "note": "In r²SCAN the clean cell would itself take up charge at that Fermi level, so the neutral line isn't the true reference there.", "r²SCAN": 0.65, "HSE06": 0.62, "dielectric-dependent r²SCAN hybrid": 0.64}], "agreement": {"margin": 0.03, "all methods": {"on_each_member's_sign": {"agree": 4, "disagree": 0}, "on_each_pair's_order": {"agree": 6, "disagree": 0}}, "HSE06 against r²SCAN": {"on_each_member's_sign": {"agree": 4, "disagree": 0}, "on_each_pair's_order": {"agree": 6, "disagree": 0}, "mean_difference": -0.015, "mean_absolute_difference_as_percent_of_the_mean_size": 2.1, "mean_absolute_difference_in_changes_between_members_as_percent_of_their_mean_size": 7.9}, "dielectric-dependent r²SCAN hybrid against r²SCAN": {"on_each_member's_sign": {"agree": 4, "disagree": 0}, "on_each_pair's_order": {"agree": 6, "disagree": 0}, "mean_difference": 0.0025, "mean_absolute_difference_as_percent_of_the_mean_size": 1.1, "mean_absolute_difference_in_changes_between_members_as_percent_of_their_mean_size": 5.6}}}]}